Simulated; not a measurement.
{"what": "Decomposition of AlH2Cp in the gas", "formula": "AlC5H7", "abbreviations": {"CpH": "cyclopentadiene, C5H6", "Cp": "cyclopentadienyl, C5H5"}, "about": "The first step by which one uncharged molecule falls into two, in the gas, which competes with atomic layer deposition. Routes of several steps, chains of radicals, reactions between molecules and those on surfaces weren't searched, and any of them can be far faster. The molecule is a precursor, a co-reactant or a possible by-product of a cycle that deposits a conductor, and may never have been made. Formulas show which atoms are joined, and no multiple bonds.", "method": {"program": "The DFT code, in Gaussian basis sets, with all electrons and scalar relativity (X2C), but for the values that are marked as in plane waves.", "search": "The learned potential OrbMol-v2 searched each species' shapes, conformers and spins. It also ranked the breaking of every bond outside a ring, and the usual eliminations, in which an atom or group moves through a ring of up to six to another that then leaves. It sought the saddles of up to six with low products. DFT followed the loss of each ligand from a metal, and what the potential found likeliest of the rest. Retro-ene steps, those that break two bonds of a ring, and most within one alkyl group weren't searched.", "structures": "The lowest few forms of each low spin, and the saddles, were relaxed in PBE0-D3(BJ), which also gave the harmonic vibrations. That used x2c-TZVPPall on C and H, and the energies' basis on other atoms.", "energies": "Single points on those structures, each with a search for lower electronic states, in x2c-TZVPPall (quadruple zeta from K on) with added diffuse functions, and with no counterpoise correction. Open shells are unrestricted, and so is a singlet where that lowers it. Each species has the spin that is lowest in ωB97M-V, which is the main method, and a saddle has the molecule's. ωB97M(2) is a double hybrid, which can fail badly for a partly filled d shell.", "CCSD(T)": "On restricted Hartree–Fock orbitals, in x2c-TZVPPall, plus MP2's change on going to x2c-QZVPPall with added diffuse functions. Hf to Hg instead have cc-pwCVTZ-PP and cc-pwCVQZ-PP, with core potentials. The valence is correlated, with any shells just under it. It isn't extrapolated to a complete basis.", "plane_waves": "Four functionals that are used on metals' surfaces are shown for comparison, and enter no rate. They are PAW single points on the same structures and spins, with 10 Å or more between periodic images, and cutoffs centred on 510 or 570 eV. RPBE has no dispersion, and optB88-vdW is close kin to rev-vdW-DF2, so their agreement shows little.", "thermal_terms": "An ideal gas of rigid rotors with unscaled harmonic vibrations, in one conformer. The entropy of modes under about 100 cm⁻¹ is damped by Grimme's formula. All the methods share these terms, and the spin–orbit shift.", "charges_and_bond_orders": "Intrinsic charges come from the DFT code's own form of intrinsic atomic orbitals, and bond orders are Wiberg–Mayer indices in similar orbitals.", "rates": "A channel with a saddle has transition-state theory's rate, with no tunnelling. One without is a rough ceiling, as no path was calculated: the equilibrium constant, times the rate at which its products would rejoin at every collision of hard spheres 5 Å across. That ceiling and kT/h cap every channel. A barrier to rejoining, a change of spin or the need to line up can make the real rate lower by powers of ten. Each is then slowed to 100 Pa of N2 by Lindemann and Hinshelwood's formula, with strong collisions and harmonic states. They're forward rates alone, and an error of 10 kJ/mol changes one 8-fold at 300 °C. The shared entropies' error can be tenfold too, and isn't in the spread."}, "check_against_measurements": "A check on 9 measured activation energies (of β-hydride elimination from alkyls of B, Al and Ga, and of the decay of SiH4, Si2H6 and GeH4) missed its marks, as only 5 gave a saddle in PBE0. With ωB97M-V added for such saddles, 9 of the same cases give one, and ωB97M-V is off by a mean of 10 kJ/mol (6.3%), and most on Si2H6, whose saddle lies under its products. Its changes between like molecules are 83% off, and too few are clear for a verdict. On 36 measured main-group bond enthalpies (nearly all to H, halogens or alkyls, and none of them to Ga or In), ωB97M-V is off by a mean of 10 kJ/mol (3.1%), and passes the marks that were set beforehand. Against 5 measured rates of silanes' and aluminium alkyls' eliminations at high pressure, the rates were off by a mean factor of 18.1 in ωB97M-V, 19.8 in PBE0-D3(BJ) and 86.0 in r²SCAN-D4. As free-energy barriers, in ωB97M-V, 8 differences between them of over 0.2 eV (0.68 on average) were 29% off, and 100% had the right sign. So ωB97M-V missed our pass mark (tenfold, with differences under 50% off and 85% right in sign). No transition metal's rate was checked, nor the slowing at low pressure.", "searched": {"starts_of_the_molecule": 28, "channels_ranked_by_the_learned_potential": 7, "saddles_sought": 3, "saddles_that_it_found": 3}, "channels": [{"reaction": "AlH2Cp → AlH + CpH", "how": "C moves from Al to H, in a form in which a ligand has partly or wholly let go of the metal", "products_less_the_molecule": {"enthalpy_at_298_K_kJ_per_mol": {"ωB97M-V": 198.8, "PBE0-D3(BJ)": 211.4, "r²SCAN-D4": 228.4, "ωB97M(2)": 196.8, "CCSD(T)": 189.1}, "agreement": "They agree on its sign, and span 39 kJ/mol, or 20% of ωB97M-V's.", "the_same_in_plane_waves": {"rev-vdW-DF2": 189.1, "r²SCAN+rVV10": 231.2, "optB88-vdW": 186.7, "RPBE": 171.0}, "PBE0-D3(BJ)_entropy_at_298_K_and_1_bar_J_per_mol_K": 132}, "saddle": {"notes": "It's the lowest of 16 tries with the learned potential, refined in PBE0-D3(BJ). It was followed downhill to both sides in PBE0-D3(BJ). At the saddle these bonds of the molecule are already open: Al–C (3.18 Å). So it may join an isomer of the molecule to a complex of the products. The opening's own barrier wasn't calculated, which makes the rate a ceiling for this route, and another molecule's saddle may be of another kind.", "over_the_molecule": {"enthalpy_at_298_K_kJ_per_mol": {"ωB97M-V": 215.6, "PBE0-D3(BJ)": 198.4, "r²SCAN-D4": 196.4, "ωB97M(2)": 214.0, "CCSD(T)": 209.4}, "agreement": "They agree on its sign, and span 19 kJ/mol, or 9% of ωB97M-V's.", "the_same_in_plane_waves": {"rev-vdW-DF2": 182.0, "r²SCAN+rVV10": 196.2, "optB88-vdW": 185.8, "RPBE": 184.3}, "PBE0-D3(BJ)_entropy_at_298_K_and_1_bar_J_per_mol_K": -14}, "in_PBE0-D3(BJ)": {"imaginary_wavenumber_cm⁻¹": 737, "breaking": [{"bond": "Al–C", "length_Å": 2.375, "PBE0_order": 0.16}, {"bond": "Al–H", "length_Å": 1.777, "PBE0_order": 0.38}], "forming": [{"bond": "C–H", "length_Å": 1.371, "PBE0_order": 0.53}], "atoms_Å": "Al 0.000 0.000 0.000; C -1.939 -1.102 -0.817; H -2.577 -1.716 -0.192; C -1.806 0.359 -0.543; H -2.667 0.942 -0.243; C -0.938 0.745 -1.717; H -0.711 1.780 -1.945; C -1.148 -0.232 -2.750; H -0.769 -0.141 -3.760; C -1.821 -1.304 -2.255; H -2.019 -2.235 -2.767; H 0.875 0.256 1.294; H -0.693 -1.565 -0.480"}}, "ceiling_on_the_forward_rate_at_300_°C": {"log10_per_s_in_100_Pa_of_N2": {"ωB97M-V": -7.1, "PBE0-D3(BJ)": -5.6, "r²SCAN-D4": -5.4, "ωB97M(2)": -7.0, "CCSD(T)": -6.6}, "in_ωB97M-V": {"at_high_pressure": {"log10_per_s": -7.1, "Arrhenius_energy_kJ_per_mol": 222, "log10_of_the_prefactor_per_s": 13.1}, "log10_of_the_share_of_10_Pa_of_this_reactant_that_this_step_alone_would_split_at_equilibrium": -3.5}}}, {"reaction": "AlH2Cp → AlH2 + Cp", "how": "a ligand leaves the metal", "products_less_the_molecule": {"enthalpy_at_298_K_kJ_per_mol": {"ωB97M-V": 348.6, "PBE0-D3(BJ)": 331.8, "r²SCAN-D4": 323.0, "ωB97M(2)": 344.4, "CCSD(T)": 334.8}, "agreement": "They agree on its sign, and span 26 kJ/mol, or 7% of ωB97M-V's.", "the_same_in_plane_waves": {"rev-vdW-DF2": 316.7, "r²SCAN+rVV10": 325.7, "optB88-vdW": 310.2, "RPBE": 287.1}, "PBE0-D3(BJ)_entropy_at_298_K_and_1_bar_J_per_mol_K": 170}, "ceiling_on_the_forward_rate_at_300_°C": {"log10_per_s_in_100_Pa_of_N2": {"ωB97M-V": -12.9, "PBE0-D3(BJ)": -11.4, "r²SCAN-D4": -10.6, "ωB97M(2)": -12.5, "CCSD(T)": -11.7}, "in_ωB97M-V": {"at_high_pressure": {"log10_per_s": -12.9, "Arrhenius_energy_kJ_per_mol": 347, "log10_of_the_prefactor_per_s": 18.7}, "log10_of_the_share_of_10_Pa_of_this_reactant_that_this_step_alone_would_split_at_equilibrium": -9.4}}}, {"reaction": "AlH2Cp → AlHCp + H", "how": "a ligand leaves the metal", "products_less_the_molecule": {"enthalpy_at_298_K_kJ_per_mol": {"ωB97M-V": 337.8, "PBE0-D3(BJ)": 312.6, "r²SCAN-D4": 315.3, "ωB97M(2)": 334.0, "CCSD(T)": 333.2}, "agreement": "They agree on its sign, and span 25 kJ/mol, or 7% of ωB97M-V's.", "the_same_in_plane_waves": {"rev-vdW-DF2": 321.6, "r²SCAN+rVV10": 314.8, "optB88-vdW": 322.8, "RPBE": 300.5}, "PBE0-D3(BJ)_entropy_at_298_K_and_1_bar_J_per_mol_K": 113}, "ceiling_on_the_forward_rate_at_300_°C": {"log10_per_s_in_100_Pa_of_N2": {"ωB97M-V": -14.1, "PBE0-D3(BJ)": -11.8, "r²SCAN-D4": -12.1, "ωB97M(2)": -13.8, "CCSD(T)": -13.7}, "in_ωB97M-V": {"at_high_pressure": {"log10_per_s": -14.1, "Arrhenius_energy_kJ_per_mol": 340, "log10_of_the_prefactor_per_s": 16.9}, "log10_of_the_share_of_10_Pa_of_this_reactant_that_this_step_alone_would_split_at_equilibrium": -10.3}}}], "these_channels_together": {"conditions": "10 Pa of the vapour in 100 Pa of N2. In ωB97M-V at 300 °C the fastest is AlH2Cp → AlH + CpH, which has only a ceiling. It's for single molecules, with no oligomer counted.", "fastest_of_them_at_300_°C": "the same in every method", "log10_of_the_ceiling_on_the_forward_rate_per_s": {"100 °C": {"ωB97M-V": -17.9, "PBE0-D3(BJ)": -15.5, "r²SCAN-D4": -15.3, "ωB97M(2)": -17.7, "CCSD(T)": -17.1}, "200 °C": {"ωB97M-V": -11.4, "PBE0-D3(BJ)": -9.5, "r²SCAN-D4": -9.3, "ωB97M(2)": -11.2, "CCSD(T)": -10.7}, "300 °C": {"ωB97M-V": -7.1, "PBE0-D3(BJ)": -5.6, "r²SCAN-D4": -5.4, "ωB97M(2)": -7.0, "CCSD(T)": -6.6}, "400 °C": {"ωB97M-V": -4.1, "PBE0-D3(BJ)": -2.8, "r²SCAN-D4": -2.7, "ωB97M(2)": -4.0, "CCSD(T)": -3.7}}, "spread_across_methods_in_powers_of_ten": {"100 °C": 2.7, "200 °C": 2.1, "300 °C": 1.7, "400 °C": 1.5}, "°C_at_which_the_ceiling_on_the_forward_rate_reaches_0.01_per_s": {"ωB97M-V": 495, "PBE0-D3(BJ)": 435, "r²SCAN-D4": 430, "ωB97M(2)": 490, "CCSD(T)": 475}, "°C_at_which_AlH2Cp → AlH + CpH_alone_would_split_1%_of_10_Pa_of_its_reactant_at_equilibrium": {"ωB97M-V": 420, "PBE0-D3(BJ)": 460, "r²SCAN-D4": 520, "ωB97M(2)": 410, "CCSD(T)": 385}}, "species": [{"species": "AlH2Cp", "spin_in_ωB97M-V": "singlet", "in_PBE0-D3(BJ)": {"ligands": [{"ligand": "Cp", "count": 1, "distances_Å": {"Al–C": [2.239, 2.247, 2.247, 2.339, 2.339]}, "summed_bond_order": 1.05, "intrinsic_charge_e": -0.35}, {"ligand": "H", "count": 2, "distances_Å": {"Al–H": [1.589]}, "summed_bond_order": 0.89, "intrinsic_charge_e": -0.25}], "centre's_charge_e": {"intrinsic": 0.85, "Bader": 2.27}, "dipole_moment_D": 1.76, "highest_filled_level_eV": -6.46, "orbital_gap_eV": 6.19, "zero_point_energy_kJ_per_mol": 255.1, "entropy_at_298_K_J_per_mol_K": 329, "atoms_Å": "Al 0.000 0.000 0.000; C -2.218 -0.129 -0.334; H -2.844 -0.747 0.291; C -1.964 1.260 -0.157; H -2.304 1.860 0.672; C -1.115 1.681 -1.183; H -0.685 2.665 -1.287; C -0.830 0.559 -2.012; H -0.209 0.562 -2.895; C -1.559 -0.543 -1.513; H -1.527 -1.549 -1.900; H 0.692 1.016 1.007; H 0.687 -1.438 -0.037"}}, {"species": "AlH2", "spin_in_ωB97M-V": "doublet", "in_PBE0-D3(BJ)": {"ligands": [{"ligand": "H", "count": 2, "distances_Å": {"Al–H": [1.601]}, "summed_bond_order": 0.94, "intrinsic_charge_e": -0.22}], "centre's_charge_e": {"intrinsic": 0.43, "Bader": 1.45}, "atoms_Å": "Al 0.000 0.000 0.000; H 0.896 1.289 0.314; H -1.083 0.102 -1.176"}}, {"species": "Cp", "spin_in_ωB97M-V": "doublet", "in_PBE0-D3(BJ)": {"bond_lengths_Å": {"C–H": [1.08], "C–C": [1.36, 1.37, 1.42, 1.44, 1.47]}, "atoms_Å": "C 0.000 0.000 0.000; H 0.212 0.166 -1.048; C 0.111 0.969 1.029; H 0.420 1.994 0.902; C -0.247 0.355 2.200; H -0.275 0.806 3.182; C -0.596 -1.044 1.906; H -0.916 -1.769 2.640; C -0.442 -1.245 0.572; H -0.614 -2.160 0.027"}}, {"species": "AlHCp", "spin_in_ωB97M-V": "doublet", "in_PBE0-D3(BJ)": {"ligands": [{"ligand": "Cp", "count": 1, "distances_Å": {"Al–C": [2.226, 2.262, 2.262, 2.396, 2.397]}, "summed_bond_order": 1.15, "intrinsic_charge_e": -0.32}, {"ligand": "H", "count": 1, "distances_Å": {"Al–H": [1.634]}, "summed_bond_order": 0.88, "intrinsic_charge_e": -0.23}], "centre's_charge_e": {"intrinsic": 0.55, "Bader": 1.5}, "atoms_Å": "Al 0.000 0.000 0.000; C 0.135 -2.245 -0.241; H 0.703 -2.679 -1.049; C 0.644 -1.870 1.023; H 1.678 -1.909 1.327; C -0.423 -1.333 1.778; H -0.357 -0.947 2.784; C -1.611 -1.461 1.006; H -2.591 -1.119 1.300; C -1.269 -2.019 -0.230; H -1.938 -2.185 -1.060; H 1.465 0.719 0.079"}}, {"species": "H", "spin_in_ωB97M-V": "doublet"}, {"species": "AlH", "spin_in_ωB97M-V": "singlet", "in_PBE0-D3(BJ)": {"ligands": [{"ligand": "H", "count": 1, "distances_Å": {"Al–H": [1.665]}, "summed_bond_order": 0.94, "intrinsic_charge_e": -0.26}], "centre's_charge_e": {"intrinsic": 0.26, "Bader": 0.78}, "atoms_Å": "Al 0.000 0.000 0.000; H 0.126 -0.850 1.426"}}, {"species": "CpH", "spin_in_ωB97M-V": "singlet", "in_PBE0-D3(BJ)": {"bond_lengths_Å": {"C–H": [1.08, 1.1], "C–C": [1.34, 1.46, 1.49]}, "atoms_Å": "C 0.000 0.000 0.000; H 0.325 -0.948 -0.406; C 0.649 1.281 -0.261; H 1.522 1.412 -0.886; C -0.007 2.250 0.396; H 0.232 3.304 0.401; C -1.150 1.647 1.142; H -2.112 2.072 0.831; H -1.077 1.830 2.221; C -1.049 0.194 0.814; H -1.726 -0.560 1.188"}}], "relaxed_again_in_plane_waves": {"method": "From the same search, relaxed in rev-vdW-DF2 with the spin held, and with vibrations by finite differences. Its entropy is harmonic, at 1 bar, with softer modes raised to 50 cm⁻¹.", "species": [{"species": "AlH2Cp", "in_rev-vdW-DF2": {"spin": "singlet", "entropy_at_298_K_J_per_mol_K": 325, "wavenumbers_cm⁻¹_(imaginary_as_negative)": "143 178 297 434 493 497 608 613 743 753 754 792 824 832 849 893 984 1000 1055 1061 1113 1243 1335 1353 1429 1445 1848 1925 3112 3118 3130 3133 3148"}}]}, "run_times": ["search over shapes, conformers and spins, with the learned potential OrbMol-v2, 6 runs (2 to 13 atoms): 10 to 46 s each on 4 vCPUs (AMD EPYC, Intel Xeon).", "rev-vdW-DF2 relaxations and vibrations in plane waves, in the DFT code (13 atoms): 800 s on 8 vCPUs (AMD EPYC).", "single points in four functionals in plane waves, in the DFT code, 9 runs (1 to 13 atoms): 71 to 171 s each on 8 vCPUs (AMD EPYC).", "PBE0-D3(BJ) relaxations and vibrations, in the DFT code, 7 runs (1 to 13 atoms): 3 to 260 s each on 4 vCPUs (AMD EPYC).", "single points in four functionals, with PBE0's charges and bond orders, in the DFT code, 8 runs (1 to 13 atoms): 4 to 87 s each on 4 vCPUs (AMD EPYC).", "survey of the ways to fall apart, with the learned potential OrbMol-v2 (13 atoms): 37 s on 4 vCPUs (Intel Xeon).", "CCSD(T) in a triple-zeta basis, and MP2 in a quadruple-zeta one, in the DFT code, 3 runs (12 to 13 atoms): 42 to 135 s each on 16 vCPUs (AMD EPYC).", "CCSD(T) in a triple-zeta basis, and MP2 in a quadruple-zeta one, in the DFT code, 3 runs (1 to 3 atoms): 2 to 6 s each on 4 vCPUs (AMD EPYC).", "CCSD(T) in a triple-zeta basis, and MP2 in a quadruple-zeta one, in the DFT code, 2 runs (10 to 11 atoms): 31 to 84 s each on 8 vCPUs (AMD EPYC).", "search for a saddle point, with the learned potential OrbMol-v2, 3 runs (13 atoms): 124 to 154 s each on 4 vCPUs (AMD EPYC).", "PBE0-D3(BJ) saddle search and vibrations, in the DFT code (13 atoms): 237 s on 4 vCPUs (AMD EPYC)."]}